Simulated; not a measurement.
{"step": "CH2CCH* → CH2C* + CH*", "face": "Co(0001)", "about": "Part of a network of reactions for the thermal atomic layer deposition of Co on itself. The slab was cut from the crystal at rev-vdW-DF2's lattice (a = 2.478, c = 4.003 Å), and is 6.0 Å thick, with its lowest 50% of atoms held. It's a magnet in rev-vdW-DF2, with up to 1.7 μB on an atom, and the learned potentials that proposed its structures take no spin. In rev-vdW-DF2's tests of this slab with Cl, CO and an adatom, a finer k-mesh than the energies' moved an energy of adsorption by up to 0.02 eV (1.2%), a wider cell (where the site was the same) by 0.01 eV (0.7%), and more held layers by 0.02 eV (0.9%), where the percentages are of those energies' mean size. r²SCAN+rVV10 makes the clean slab a stronger magnet than rev-vdW-DF2 does (1.80 μB an atom against 1.67), and can stand apart on it: counted from CH₄ and H₂, it puts a C atom 0.67 eV higher, against at most 0.13 on the pure metals without spin.", "method": "Plane-wave PAW DFT in our DFT code. rev-vdW-DF2 made the structures and vibrations, from starts that learned potentials proposed, and r²SCAN+rVV10, optB88-vdW and RPBE are single points on those structures. optB88-vdW is close kin to rev-vdW-DF2, so their agreement shows little, and RPBE has no dispersion, so it binds large fragments too weakly. A star marks what is adsorbed. Each fragment is alone in its cell on a clean face, where a film that grows is crowded and rough. Energies are electronic, with no zero-point energy unless they say so. The slab is Co64, with its lowest 32 atoms held, in a cell of 0.85 nm² by 22.5 Å, with a dipole correction. Its k-mesh is 2×2 shifted for structures and 3×3 shifted for energies, which are extrapolated from a Gaussian smearing of 0.2 eV. Each energy had a search for lower electronic states. rev-vdW-DF2's also tested for a magnet, and the other methods have spin only where it found one. Wavenumbers are with the slab held still, so by the reduced mass the stretch of a bond to one of its atoms is too low, by up to about half where that atom is much the lighter. Reactants and products are each at their lowest found, and apart, from runs that aren't among those timed here. Atoms count as bonded within 1.22 times the sum of their covalent radii plus 0.1 Å, and hollows of different stacking aren't told apart.", "search": "The learned potential PET-MAD began 18 scans and 40 guesses with the bonds half made, and refined the lowest, which it also tried at 24 other places. Another learned potential climbed from 32 copies of the lowest tops. DFT tried 3 of the lowest paths, and a lower one may exist. Moves between sites and conformers are taken to be faster than the step. One calculator jumped between all these structures, which is the likely cause of any warning on its trajectory's energy.", "known_errors": ["Against 15 barriers of small molecules on Ru, Rh, Ir and NiAl, derived from measurements (three are those of functionals that match molecular beams, one of them RPBE), the mean absolute error was 0.41 eV (46% of the mean size) in rev-vdW-DF2, 0.50 (55%) in r²SCAN+rVV10, 0.35 (39%) in optB88-vdW and 0.16 (18%) in RPBE. On average rev-vdW-DF2 put the 7 from the gas 0.56 eV (77%) too low, the 5 splittings on the surface 0.29 eV (31%) too low and the 3 recombinations 0.28 eV (22%) too high. In rev-vdW-DF2, 29 differences between them of over 0.2 eV (0.87 on average) were 58% off, and 86% had the right sign. So rev-vdW-DF2 missed our pass mark (0.2 eV and 25%, with differences under 50% off and 85% right in sign). RPBE met it. Trends between faces are barely tested. No measured case had a halogen, a precursor or a large ligand, or was on Mo or a silicide.", "A random 162 steps were searched again on PET-MAD alone, about three times as hard and from another seed. In rev-vdW-DF2 its top was over 0.1 eV lower (about 14% of a typical barrier) in 24, and that much higher in 11. Only 10 of the lower ones were converged saddles that lead to the products, and those were at most 0.5 eV lower.", "As a test of the program alone, VASP made r²SCAN+rVV10 single points on the same structures for 1099 steps of smaller fragments without spin. Its barriers differed from our DFT code's by a mean 0.004 eV (0.6% of their mean size), and by at most 0.03."], "outcome": "The top is a saddle that was converged on DFT's forces, with a negative curvature along its mode. DFT relaxations from its two sides gave the structures before and after it. Those could stop at 0.05 eV/Å, so either may be a shelf and no true minimum.", "top_above_the_reactants_eV": {"rev-vdW-DF2": 1.04, "r²SCAN+rVV10": 1.34, "optB88-vdW": 1.03, "RPBE": 1.09, "range": "0.31 eV, 28% of their mean size (0.31 eV without RPBE)"}, "reaction_energy_eV": {"rev-vdW-DF2": 0.31, "r²SCAN+rVV10": 0.77, "optB88-vdW": 0.26, "RPBE": 0.36, "range": "0.51 eV, 120% of their mean size (0.51 eV without RPBE)", "signs": "agree"}, "rates": {"about": "By transition-state theory, at kT/h over the highest in free energy of the top and the two sides, with no tunnelling, diffusion or count of equivalent paths. Where two fragments meet, a constant is per site, and is to be multiplied by both coverages. The adsorbate's atoms vibrate harmonically on a rigid slab, with imaginary modes and those under 50 cm⁻¹ raised to that, which understates the entropy of what is loosely bound.", "°C": [200, 300, 400], "forward": {"rev-vdW-DF2_zero_point_change_to_the_top_eV": -0.05, "rev-vdW-DF2_prefactor_over_the_top_at_300_°C_per_s": "6.8e+12", "log10_rate_constant_per_s": {"rev-vdW-DF2": [2.3, 4.2, 5.5], "r²SCAN+rVV10": [-1.0, 1.5, 3.2], "optB88-vdW": [2.4, 4.3, 5.6], "RPBE": [1.7, 3.7, 5.1], "range": [3.4, 2.8, 2.4], "range_without_RPBE": [3.4, 2.8, 2.4]}}, "backward": {"rev-vdW-DF2_zero_point_change_to_the_top_eV": -0.01, "rev-vdW-DF2_prefactor_over_the_top_at_300_°C_per_s": "7.3e+12", "log10_rate_constant_per_s": {"rev-vdW-DF2": [5.1, 6.5, 7.5], "r²SCAN+rVV10": [6.8, 7.9, 8.6], "optB88-vdW": [4.7, 6.2, 7.2], "RPBE": [5.2, 6.5, 7.5], "range": [2.1, 1.7, 1.4], "range_without_RPBE": [2.1, 1.7, 1.4]}}}, "in_rev-vdW-DF2": {"apart": {"CH2CCH*": "C to 3 Co (×2); C to 1 Co", "CH*": "C to 3 Co", "CH2C*": "C to 3 Co; C to 1 Co"}, "along_the_path": {"before": {"eV_against_the_top_on_the_structures_mesh": -0.98, "parting_C1–C3_Å": 1.39, "bonded": "C to 3 Co (×2); C to 1 Co"}, "top": {"eV_against_the_top_on_the_structures_mesh": 0.0, "parting_C1–C3_Å": 1.85, "bonded": "C to 3 Co (×2); C to 1 Co"}, "after": {"eV_against_the_top_on_the_structures_mesh": -0.63, "parting_C1–C3_Å": 2.69, "bonded": "C to 3 Co (×2); C to 1 Co"}}, "at_the_top": {"bonds_to_the_slab_Å": {"C1–Co(s)": [1.86, 1.88, 2.09], "C3–Co(s)": [1.88, 1.88, 2.05], "C4–Co(s)": [2.15]}, "own_bonds_Å": {"C1–H2": 1.1, "C1–C3": 1.85, "C3–C4": 1.4, "C4–H5": 1.1, "C4–H6": 1.09}, "bader_charge_e": -0.85, "bader_charges_e": {"C1": -0.49, "H2": 0.09, "C3": -0.42, "C4": -0.12, "H5": 0.04, "H6": 0.05}, "work_function_eV": {"clean": 5.21, "with_it": 4.73}, "d_band_centre_of_the_bonded_atoms_when_clean_eV": -1.39, "moment_of_the_cell_μB": {"clean": 106.89, "with_it": 104.08}, "largest_move_of_a_slab_atom_Å": 0.14, "wavenumbers_cm-1": "460i 163 167 277 411 419 480 590 603 658 837 877 966 1239 1410 2991 3012 3070", "structure_Å": "C1 0.00 0.00 1.29; H2 -0.09 0.18 2.37; C3 0.93 -1.60 1.26; C4 1.86 -2.10 2.18; H5 2.55 -1.41 2.70; H6 1.69 -3.05 2.69; Co(s) -1.38 -0.42 0.08; Co(s) -0.09 1.72 0.10; Co(s) 1.24 -0.31 -0.07; Co(s) -0.15 -2.53 0.04; Co(s) 2.38 -2.51 0.14"}}, "run_times": ["a search for a fragment's poses with the learned potential PET-MAD (70 atoms): 342 s on 16 vCPUs (Intel Xeon).", "a search for a step's saddles with the learned potential PET-MAD (70 atoms): 462 s on 16 vCPUs (AMD EPYC).", "rev-vdW-DF2 search for a saddle and its ends in our DFT code, with the learned potential PET-MAD choosing the steps, 2 runs (70 atoms): 708 to 1,049 s each on 16 vCPUs (AMD EPYC, Intel Xeon).", "rev-vdW-DF2 relaxation of a slab in our DFT code (64 atoms): 82 s on 16 vCPUs (Intel Xeon).", "rev-vdW-DF2 single point on a slab in our DFT code, with a search for lower electronic states, 3 runs (64 to 70 atoms): 138 to 294 s each on 16 vCPUs (AMD EPYC, Intel Xeon).", "r²SCAN+rVV10 single point on a slab in our DFT code, with a search for lower electronic states, 2 runs (64 to 70 atoms): 241 to 539 s each on 16 vCPUs (AMD EPYC).", "optB88-vdW single point on a slab in our DFT code, with a search for lower electronic states, 2 runs (64 to 70 atoms): 277 to 294 s each on 16 vCPUs (Intel Xeon).", "RPBE single point on a slab in our DFT code, with a search for lower electronic states, 2 runs (64 to 70 atoms): 124 to 127 s each on 16 vCPUs (AMD EPYC).", "searches for saddles and their ends with a learned potential, and not DFT (70 atoms): 15 s on one shared H100.", "rev-vdW-DF2 force constants of an adsorbate by finite differences in our DFT code (70 atoms): 596 s on 16 vCPUs (AMD EPYC)."]}